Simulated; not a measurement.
{"formula": "LaPd6Te2", "space_group": "I4mm", "property": "orbital make-up of the electronic states", "method": {"name": "r²SCAN, with Löwdin's projections of the states", "program": "our DFT code", "known_error": "In our tests on 61 crystals, our DFT code and VASP agreed within 0.05 eV on a centre and 1 point on a share nine times in ten, but another choice of orbitals often changes a share by 10 to 60% of itself, and typically moves a centre by 0.1 eV, or by 0.3 for an early metal's d and 0.7 for a metal's p."}, "notes": ["Our DFT code projects the states on free atoms' orbitals, made orthogonal by Löwdin's method, and our own script averages over energy, so counts and shares are approximate.", "A shell's centre is the mean energy of the middle 80% of its filled states, over all its element's atoms, and its marks are the means around their 10% and 90% points. Its count includes its share of the bonds, so a formally empty shell has one too.", "Energies are from the Fermi level, and states are counted down to −12 eV, or −17 for La 5d, Te 5s and Te 5p. A shell may have gaps between its marks, so its centre is a mean and needn't be a level. Weight in a distant band can pull a mark far out, and the centre too.", "Densities of states are of both spins, and are converged to about 5%, except beside narrow peaks and in dips. Those at the Fermi level are averaged over about 0.1 eV, so beside a steep edge they take in its tail.", "The rest of the states lies in shells that aren't named, such as most elements' outer s, or in no orbital, as between the atoms. Most metals' empty p shells aren't projected on, so their neighbours' counts and shares take in part of that weight.", "The d shell of La is wide enough to take in part of the neighbours' states, so its weight in the filled states and at the Fermi level can be too high.", "The f shell of La is empty in the free atom, so its count is mixed in from other states, and its weight in the filled states and at the Fermi level depends much on the projection.", "These states are calculated without spin–orbit coupling, which would split Te 5p."], "values": {"filled_shells": {"La 5d": {"electrons_per_atom": 2.2, "centre_eV": -3.04, "lower_mark_eV": -4.8, "upper_mark_eV": -0.7}, "La 4f": {"electrons_per_atom": 0.2, "centre_eV": -2.68, "lower_mark_eV": -4.1, "upper_mark_eV": -1.0}, "Pd 4d": {"electrons_per_atom": 9.3, "centre_eV": -2.92, "lower_mark_eV": -4.6, "upper_mark_eV": -1.4}, "Te 5s": {"electrons_per_atom": 1.8, "centre_eV": -12.08, "lower_mark_eV": -12.7, "upper_mark_eV": -6.1}, "Te 5p": {"electrons_per_atom": 4.1, "centre_eV": -3.97, "lower_mark_eV": -5.8, "upper_mark_eV": -0.7}}, "states_at_the_fermi_level_per_eV_per_atom": 0.4, "mean_states_per_eV_per_atom_in_ranges_from_the_fermi_level": {"−1.5 to 0 eV": 0.62, "−0.3 to 0 eV": 0.49, "0 to 0.3 eV": 0.49, "0 to 1.5 eV": 0.32}, "shares_at_the_fermi_level_percent": {"Pd 4d": 38, "Te 5p": 34, "La 5d": 8, "Te 5s": 1, "La 4f": 1, "the rest": 18}, "states_at_the_fermi_level_per_eV_per_atom_of_its_element": {"La 5d": 0.28, "La 4f": 0.026, "Pd 4d": 0.23, "Te 5s": 0.02, "Te 5p": 0.62}}, "structure": {"cell": {"a": 4.165, "c": 21.148}, "sites": [["La", "2a", 0, 0, 0], ["Pd", "2a", 0, 0, 0.1993], ["Pd", "2a", 0, 0, 0.4979], ["Pd", "4b", 0, 0.5, 0.0998], ["Pd", "4b", 0, 0.5, 0.3982], ["Te", "2a", 0, 0, 0.3219], ["Te", "2a", 0, 0, 0.683]], "relaxed_in": "r²SCAN", "starting_structure": "a calculated one, made by putting other elements into a structure from the Materials Project or the Crystallography Open Database and relaxing it with the learned potential PET-OMat"}, "ground_state": {"method": "r²SCAN", "program": "our DFT code", "energy_above_hull_meV_per_atom": 95, "magnetic_order": "none"}, "notes_on_the_results": {"notes": ["Within 1.5 eV of the Fermi level the density of states, per eV and atom and averaged over about 0.1 eV, is highest (1.63) at the lower end of that range. Within 1.5 eV of the Fermi level it is lowest (0.17) at +0.85 eV."]}, "run_times": {"this_property": ["Our DFT code, r²SCAN single point with density of states (9 atoms, 9×9×9 k-mesh, 16×16×16 k-mesh for the density of states): 63 s on 16 vCPUs (AMD EPYC)."]}}